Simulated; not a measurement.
{"formula": "TlTaS3", "space_group": "Pnma", "property": "point defect", "of": {"defect": "S on Tl's site"}, "method": {"name": "HSE06 supercell at one k-point, with the atoms held where r²SCAN left them after a search in PBEsol, and corrected for its size", "program": "VASP 6.6.1, with our DFT code for the band gap and the permittivities, our DFT code for the step to the valence-band top, and pydefect 0.10.1 for the correction", "known_error": "This sort of defect wasn't checked systematically, but donors' levels deeper than 0.1 eV were 0.3 eV from measured ones on average, and anion vacancies' 0.5 eV. Any check of this hybrid's levels against measurement, here or in the notes, used r²SCAN's step from the supercell's highest filled level to the valence-band top. None was repeated with the hybrid's own step, which is used here. That step is calculated in our DFT code, and is taken to be the same in VASP."}, "notes": ["Charges from +3 to +1 were calculated, in a supercell of 60 atoms whose images lie 10.0 Å apart. There, at one mean-value k-point, away from Γ, VASP relaxed eleven defect structures with PBEsol, and then, with r²SCAN, the best at each charge that the defect held. A relaxation stops, often at its first step in the second functional, once it is predicted to gain under 4 meV more in the first or 8 meV in the second, and that gain is counted. One that runs out of steps may have up to 50 meV left. The size correction (after Kumagai and Oba) uses a static permittivity of 20 to over 200 by axis.", "Only the nearest neighbours are listed, so longer bonds may be left out."], "caution": "The crystal's structure or ground state is in some doubt; see the notes after the results.", "structure": {"cell": {"a": 9.34, "b": 3.519, "c": 14.456}, "sites": [["Tl", "4c", 0.0253, 0.25, 0.1726], ["Ta", "4c", 0.3389, 0.25, 0.9305], ["S", "4c", 0.2461, 0.25, 0.7875], ["S", "4c", 0.3082, 0.25, 0.5], ["S", "4c", 0.479, 0.25, 0.0982]], "relaxed_in": "r²SCAN", "starting_structure": "a measured one from the Crystallography Open Database"}, "values": {"host_band_gap_eV": 1.09, "stable_charges": [3, 1, 0], "further_charges_may_be_stable": true, "transition_levels": [{"charges": "+3/+1", "above_valence_band_eV": 0.47, "below_conduction_band_eV": 0.62}, {"charges": "+1/0", "above_valence_band_eV": null, "below_conduction_band_eV": null}]}, "ground_state": {"method": "r²SCAN", "program": "our DFT code", "energy_above_hull_meV_per_atom": 0, "magnetic_order": "none"}, "notes_on_the_results": {"notes": ["VASP then ran HSE06 on four of the defect's structures and on the perfect cell, with the atoms held. Those are the states that were stable in r²SCAN or might become so, and the hybrid hasn't tested any other charge. The valence-band top is the perfect cell's highest level, moved by HSE06's own step from its k-point to the true top, and the gap of 1.1 eV is HSE06's by our DFT code. These values leave out spin–orbit coupling, which hardly changes the ground state's gap. The step from the perfect cell's highest filled level to the valence-band top is 0.24 eV, by two HSE06 runs in our DFT code on r²SCAN's structures: the perfect supercell at its one k-point, and the crystal's own cell on a k-mesh. Having only one k-point shifts that level, usually downwards through the exact exchange, and counting the step from it cancels that error.", "As the Fermi level rises through the gap, the defect's charge goes from +3 to +1, then 0. (+3/+1) lies 0.47 eV above the valence-band top and 0.62 eV below the conduction-band bottom. It takes more than one electron at once (negative U), and there the charge +2 lies 0.15 eV higher. (+1/0) isn't settled: at a charge of 0, its electron might trap itself in so polar a crystal, and no distortion that would trap it was calculated. It isn't known whether the defect can turn negative.", "Counting from the valence-band top, the study from r²SCAN's energies, in the same gap, has (+3/+2) at 0.32 eV; (+2/+1) at 0.42 eV; (+1/0) not settled.", "At a charge of +3, it has 4 S at 2.06 to 3.42 Å and 2 Tl at 3.28 to 3.69 Å, where Tl had 8 S at 3.14 to 3.43 Å and 2 Tl at 3.52 Å (of which 4 S are now 3.77 to 4.12 Å away), and lies 1.2 Å off the site, and 2 S atoms have moved 0.8 Å off their sites, and two S have formed a bond of 2.05 Å. At a charge of +1, it has 3 S at 2.05 to 3.19 Å and 1 Tl at 3.69 Å, where Tl had 8 S at 3.14 to 3.43 Å and 2 Tl at 3.52 Å (of which 1 Tl is now 3.77 Å away and 5 S are now 3.68 to 4.77 Å away), and lies 1.6 Å off the site.", "The remaining notes are on the crystal's structure and ground state.", "Without spin–orbit coupling, a narrow gap in r²SCAN of a compound of Sb, Te, Hg or Tl can be too wide as well as too narrow."]}, "run_times": {"this_property": ["Our DFT code, r²SCAN single point (20 atoms, 20 k-points): 9 s on 4 vCPUs (AMD EPYC).", "Our DFT code, r²SCAN single point (20 atoms, 84 k-points): 19 s on 4 vCPUs (AMD EPYC).", "Our DFT code, HSE06 single point with band energies (20 atoms, 32 k-points, bands at 3 k-points): 2.1 min on 32 vCPUs (AMD EPYC).", "Our DFT code, HSE06 single point (20 atoms, 32 k-points): 93 s on 32 vCPUs (AMD EPYC).", "Our DFT code, r²SCAN single point with band energies (20 atoms, 48 k-points, bands at 4 k-points): 17 s on 4 vCPUs (AMD EPYC).", "Our DFT code, r²SCAN DFPT Γ-point phonons, permittivity and Born charges with their ground state (20 atoms, 84 k-points, 384-point k-mesh for the density and further k-points of its own for the field's response): 4.6 min on 16 vCPUs (AMD EPYC).", "Our DFT code, r²SCAN DFPT Γ-point phonons with their ground state (20 atoms, 330 k-points): 4.2 min on 16 vCPUs (AMD EPYC).", "pydefect, finite-size charge corrections, 24 runs: 3 to 5 s each on 4 vCPUs, summing to 93 s.", "Our DFT code, HSE06 single point of the perfect supercell for the step to the valence-band top (60 atoms, 1 k-point): 46 s on 16 vCPUs (Intel Xeon).", "Our DFT code, HSE06 single point with band edges for the step to the valence-band top (20 atoms, 42 k-points): 75 s on 16 vCPUs (Intel Xeon).", "Its runs, timed or not, include those on the perfect crystal, and the semilocal search for the defect's structures."]}}